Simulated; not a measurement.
{"formula": "Ba2SiTe4", "space_group": "P2_1/m", "property": "lattice thermal conductivity", "of": {"temperature_K": 600}, "method": {"name": "the phonons' Boltzmann equation with three-phonon, four-phonon and isotope scattering, and wave-like tunnelling between branches, on forces from r²SCAN+rVV10", "program": "The DFT code, phono3py 4.13 and FourPhonon 1.3, with our own scripts for the force constants", "known_error": "In our tests near 300 K, some in PBEsol, crystals that were too anharmonic for this method or had imaginary modes came out at 0.3 to 4 times the measured value."}, "notes": ["The crystal is taken as perfectly ordered, and any mixing of its elements on one kind of site, as in a solid solution, would usually lower the conductivity, and greatly if their masses differ widely.", "An element's sites are numbered in the order in which the structure lists them.", "Wavevectors q are in the reciprocal axes of the conventional cell.", "The values leave out spin–orbit coupling.", "The remaining notes are on the crystal's structure and ground state.", "The gap in r²SCAN+rVV10 is typically 20 to 30% too narrow, by our tests.", "With spin–orbit coupling a gap in r²SCAN+rVV10 is usually too narrow, so it needn't be nearer the real one than the gap without."], "caution": "Some of these results are doubtful; see the notes after them.", "structure": {"cell": {"a": 7.491, "b": 7.601, "c": 9.634, "beta": 108.84}, "sites": [["Ba", "2e", 0.2176, 0.25, 0.0497], ["Ba", "2e", 0.2785, 0.25, 0.575], ["Si", "2e", 0.7911, 0.25, 0.2077], ["Te", "2e", 0.5924, 0.25, 0.3738], ["Te", "2e", 0.6257, 0.25, 0.9354], ["Te", "4f", 0.0093, 0.5076, 0.2702]], "relaxed_in": "r²SCAN+rVV10", "starting_structure": "a calculated one from the Materials Project"}, "values": {"conductivity_W_per_m_K": null}, "ground_state": {"method": "r²SCAN+rVV10", "program": "dft", "energy_above_hull_meV_per_atom": 3, "magnetic_order": "none"}, "notes_on_the_results": {"notes": ["The conductivity isn't settled, since at 600 K the calculated widths of its phonons are on average 25.4% of their frequencies, counting none as over 100%, and we trust this perturbation theory only up to 8%. Without four-phonon scattering, whose calculated rates are unsure once they are so high, the mean width would be 12.4%. The fitted force constants give no imaginary phonon.", "The solution itself came to 0.22 W/(m K), as a mean over directions. That and the figures below may be far off, and count as no values. In our tests, crystals that were too anharmonic mostly came out at 0.4 to 0.9 times their measured conductivities, but CuI at 4 times. The force constants were fitted to the forces in 100 randomly displaced supercells, with Born charges found by perturbation theory with r²SCAN.", "By direction, the solution came to 0.20 W/(m K) along a, 0.23 along b and 0.23 along c.", "The heat capacity is 1.10 MJ/(m³ K). In displacements as large as classical thermal motion's, the cubic forces are 29% of the harmonic ones. The strongest bonds set that figure, which says little of a loosely held atom. Over all the modes, most of which carry little heat, the phonons' widths are on average 25.4% of their frequencies, and would be 12.4% without four-phonon scattering. Four-phonon collisions make 45% of the scattering of those that carry the heat.", "Half of the heat is carried by phonons below 49 cm⁻¹, and nine tenths below 114, in a spectrum that reaches 369 and whose widest gap runs from 161 to 346. Half is carried by free paths of over 0.57 nm, in modes that hold 5.3% of the heat capacity. Half is carried by phonons that are faster than 0.89 km/s, and half by those that live longer than 0.74 ps. These medians follow whichever modes still carry the heat, so more scattering can raise them.", "By frequency, in steps of 20 cm⁻¹ from zero, the shares of the heat are 30, 15, 9, 12, 17, 11 and 2%, with 4% above 140. By branch, counted from the lowest at each wavevector, the first 6 carry 17, 12, 4, 8, 1 and 2%, and the other 36 together 56%.", "These are the 8 modes with the largest shares of the heat on this mesh of 567 wavevectors, each with its number of equivalent wavevectors, its frequency, speed and lifetime, and their joint share: branch 1 at q = (1/9, 0, −1/7), ×2, 7 cm⁻¹, 1.9 km/s, 14 ps, 3.5%; branch 2 at q = (0, 0, 1/7), ×2, 9 cm⁻¹, 2.7 km/s, 5.7 ps, 3.0%; branch 4 at q = (0, 0, 1/7), ×2, 16 cm⁻¹, 3.1 km/s, 3.5 ps, 2.4%; branch 2 at q = (0, 1/9, 0), ×2, 9 cm⁻¹, 1.8 km/s, 10 ps, 2.3%; branch 4 at q = (1/9, 0, 0), ×2, 13 cm⁻¹, 2.6 km/s, 4.1 ps, 2.0%; branch 4 at q = (1/9, 0, 1/7), ×2, 26 cm⁻¹, 2.8 km/s, 2.9 ps, 1.3%; branch 1 at q = (0, 1/9, 1/7), ×4, 11 cm⁻¹, 2.0 km/s, 2.5 ps, 1.3%; branch 1 at q = (1/9, 1/9, −1/7), ×4, 9 cm⁻¹, 1.3 km/s, 4.8 ps, 1.0%. The modes nearest Γ also stand for the longer waves that the mesh misses, so their shares, and those of the lowest frequencies, depend on the mesh. The four-phonon rates are sampled at random, so the lifetime and share of a mode that is scattered mostly that way can be far off.", "It would be 53% higher without four-phonon scattering, the same with one isotope of each element, and the same by relaxation times, which treat every collision as resisting the flow. Tunnelling between modes gives 67% of it, or 0.15 W/(m K), which is left out of the shares of the heat above. Our own correction for the longest sound waves, which phono3py's mesh samples poorly, gives 3% of the conductivity. In grains of 100 nm, whose walls scatter every phonon, it is 0.22 W/(m K), or 100% as much. Of the heat in those grains, tunnelling aside, half is carried below 55 cm⁻¹ and nine tenths below 115, and the lowest three branches carry 32%. With the bulk crystal's tunnelling, the conductivity within such a grain is 0.20 W/(m K) along a, 0.22 along b and 0.23 along c. Tunnelling isn't calculated again for the mean values without four-phonon scattering, with one isotope of each element and in grains, but is held at 0.15 W/(m K).", "By the fitted force constants, the lowest optical mode at Γ is 7 cm⁻¹, with 69% of its kinetic energy on Te (33% on Te2 and 23% on Te3) and 30% on Ba (21% on Ba2); and the lowest mode of the waves that double the cell, at q = (1/2, 0, 1/2), is 12 cm⁻¹, with 65% of its kinetic energy on Te (28% on Te3 and 23% on Te2) and 32% on Ba (17% on Ba1 and 14% on Ba2). Under 40 cm⁻¹ the fit can be off by tens of cm⁻¹, and can hide a weak instability.", "At 600 K its phonons are strongly damped. Heat then also shifts their frequencies, which is left out, and can change the value by a third or more.", "In its harmonic spectrum, by frozen waves, a mode at Γ or on the zone's boundary is too soft, beside the calculation's noise, to be sure of its frequency or that it's real.", "The remaining notes are on the crystal's structure and ground state.", "Learned potentials relaxed some other structures of this formula and put them higher, and DFT didn't calculate them, so one may still be lower."]}, "run_times": {"this_property": ["Drawing of randomly displaced supercells: 1 s on 4 vCPUs (Intel Xeon).", "r²SCAN+rVV10 single point, 30 runs: from 9 s (42 atoms, 4 k-points) to 39 s (70 atoms, 9 k-points) on 16 vCPUs, summing to 9.0 min.", "r²SCAN+rVV10 single point, 62 runs: from 20 s (42 atoms, 4 k-points) to 2.5 min (70 atoms, 4 k-points) on 4 vCPUs, summing to 64 min.", "r²SCAN+rVV10 single point, 12 runs: from 3 s (70 atoms, 4 k-points) to 5 s (70 atoms, 6 k-points) on one H100 GPU, summing to 42 s.", "r²SCAN DFPT permittivity and Born charges with their ground state (14 atoms, 54 k-points, further k-points of its own for the field's response): 2.3 min on 16 vCPUs (AMD EPYC).", "phono3py and FourPhonon, phonon Boltzmann transport with three-phonon scattering and randomly sampled four-phonon processes, after a fit of force constants to given forces (14 atoms, 567 three-phonon q-points): 4.0 min on 16 vCPUs (Intel Xeon).", "Together these used 8.3 vCPU-hours and 42 s of an H100."]}}